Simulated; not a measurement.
{"formula": "Rh5SnP", "space_group": "P4/mmm", "property": "plasma frequency and Fermi velocity", "method": {"name": "r²SCAN", "program": "The DFT code and BoltzTraP2 26.3.1", "known_error": "In our tests on 28 metals, its plasma frequencies missed the measured ones by 13% in the median and were mostly too high, most of all in the magnets Fe and FeSn, at 1.7 and 2.6 times the measured."}, "notes": ["BoltzTraP2 interpolated the bands from 1170 irreducible k-points. The sums over the Fermi surface are at 300 K, without spin–orbit coupling. The plasma frequency is Drude's, unscreened. All electrons are taken to have one mean free path λ, which isn't calculated. Correlations that make electrons heavier are left out."], "values": {"plasma_frequency_eV": 4.23, "rms_fermi_velocity_1e5_m_per_s": 3.75, "resistivity_times_mean_free_path_1e-16_ohm_m2": 11.3, "lowest_plasma_frequency_eV": 4.1, "highest_plasma_frequency_eV": 4.29, "resistivity_times_mean_free_path_along_best_axis_1e-16_ohm_m2": 10.8, "resistivity_times_mean_free_path_along_worst_axis_1e-16_ohm_m2": 11.6}, "structure": {"cell": {"a": 3.935, "c": 6.621}, "sites": [["Rh", "1a", 0, 0, 0], ["Rh", "4i", 0, 0.5, 0.2978], ["Sn", "1c", 0.5, 0.5, 0], ["P", "1b", 0, 0, 0.5]], "relaxed_in": "r²SCAN", "starting_structure": "a calculated one from the Alexandria database"}, "ground_state": {"method": "r²SCAN", "program": "dft", "energy_above_hull_meV_per_atom": 67, "magnetic_order": "none"}, "notes_on_the_results": {"notes": ["The plasma frequency is 4.29 eV in the ab plane and 4.10 along c, with a root mean square of 4.23. On their own k-mesh, these sums have 0.71 states per eV and atom at the Fermi level.", "The resistivity times λ is 11.6 × 10⁻¹⁶ Ω m² in the ab plane and 10.8 along c, with a harmonic mean of 11.3."]}, "run_times": {"this_property": ["r²SCAN single point with band energies, 2 runs (7 atoms, 392 k-points): 8 s (bands at 84 k-points) and 12 s (bands at 192 k-points) on 4 vCPUs (AMD EPYC).", "r²SCAN single point with band energies, 5 runs (7 atoms, 392 k-points): from 8 s (bands at 480 k-points) to 14 s (bands at 1,170 k-points) on 16 vCPUs, summing to 51 s.", "BoltzTraP2, band interpolation and Boltzmann transport, 4 runs (7 atoms, 7 bands): from 4 s (84 irreducible k-points) to 13 s (1,170 irreducible k-points) on 4 vCPUs (AMD EPYC), summing to 27 s.", "Together these used 17 vCPU-minutes."]}}